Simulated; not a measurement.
{"formula": "CsMgMoF6", "space_group": "Imma", "property": "band gap", "method": {"name": "HSE06, without phonons or spin–orbit coupling", "program": "dft", "known_error": "In our one test on a magnet of a 4d or 5d metal HSE06's gap was about 2 eV wider than the measured one, and in 44 magnetic insulators of 3d metals it missed by 0.7 eV on average."}, "notes": ["The least direct gap is taken within one spin.", "Excitations within a partly filled d shell can absorb light far below this gap.", "An atomic sphere holds only a third to three quarters of a 4d or 5d ion's spin.", "Coordinates of k are in the reciprocal axes of the conventional cell.", "The remaining notes are on the crystal's structure and ground state.", "The gap in r²SCAN+U may be too narrow, but a U on Mo or W can also open a gap in a crystal that is really a metal.", "r²SCAN+U can choose the wrong magnetic order, or give one to a crystal that really has none."], "caution": "The crystal's structure or ground state is in some doubt; see the notes after the results.", "values": {"band_gap_eV": 3.93, "gap_type": "between opposite spins", "valence_top_at": "zone-boundary point k = (0, 0, 1)", "conduction_bottom_at": "Γ", "least_direct_gap_eV": 4.16, "least_direct_gap_at": "Γ", "sizes_of_the_largest_moments_within_atomic_spheres_μB": {"Mo": 1.73}}, "structure": {"cell": {"a": 7.422, "b": 7.563, "c": 10.579}, "sites": [["Cs", "4e", 0, 0.25, 0.5944], ["Mg", "4c", 0.25, 0.25, 0.25], ["Mo", "4a", 0, 0, 0], ["F", "4e", 0, 0.25, 0.2996], ["F", "4e", 0, 0.25, 0.9159], ["F", "16j", 0.2069, 0.0628, 0.1202]], "relaxed_in": "r²SCAN+U (U = 2.7 eV on Mo)", "starting_structure": "a calculated one from the Alexandria database"}, "ground_state": {"method": "r²SCAN+U", "program": "dft", "energy_above_hull_meV_per_atom": 0, "band_gap_eV": 4.09, "magnetic_order": "ferromagnetic", "kind_of_order_is_decided_in_this_method": false}, "notes_on_the_results": {"notes": ["The valence top is in the majority spin, and the conduction bottom in the other.", "The remaining notes are on the crystal's structure and ground state.", "The magnetic order is undecided, since the lowest states are too close to rank with confidence.", "The gap depends on the order: in r²SCAN+U and on the same k-points, another state, with opposed spins and no net moment, has a gap that is 0.07 eV wider."]}, "run_times": {"this_property": ["HSE06 single point with band energies (18 atoms, 16 k-points, bands at 3 k-points, spin-polarised): 26 s on 16 vCPUs (Intel Xeon).", "PBEsol+U single point (18 atoms, 2×2×2 k-mesh, spin-polarised): 9 s on 4 vCPUs (Intel Xeon).", "HSE06 single point (18 atoms, 16 k-points, spin-polarised): 24 s on 16 vCPUs (Intel Xeon).", "Together these used 14 vCPU-minutes."]}}